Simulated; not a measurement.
{"formula": "Rb2(N3)I", "space_group": "P4/mbm", "property": "large polarons", "method": {"name": "r²SCAN+rVV10, by Fröhlich's model and Feynman's solution of it, from the band masses, the Born charges and the vibrations at Γ, with the response to a field in r²SCAN", "program": "dft", "known_error": "In our tests on six simple semiconductors and halides, the electrons' coupling lay within 20% of the value that follows from measurements in five (listed by Devreese, arXiv:cond-mat/0004497) and was half of it in CuCl (whose measured phonon we took from memory), and holes, edges of d or f bands and compounds of Pb, Bi or Po weren't tested."}, "notes": ["Spin–orbit coupling is left out. Where an edge is made of the levels of I, other than s levels, it can change that carrier's mass severalfold, and the other values change with the mass.", "Masses are in electron masses, at the polar phonons' energy from each band edge, and α is the Fröhlich coupling. The model leaves out short-range forces, which can trap a carrier whatever its α.", "The remaining notes are on the crystal's structure and ground state.", "r²SCAN makes azides too stable beside N₂. So an azide can seem stable though the real one would release energy by giving off N₂.", "The gap in r²SCAN+rVV10 is typically 20 to 30% too narrow, by our tests.", "With spin–orbit coupling a gap in r²SCAN+rVV10 is usually too narrow, so it needn't be nearer the real one than the gap without."], "values": {"electron_frohlich_coupling": 4.39, "electron_polaron_binding_meV": 89, "electron_polaron_mass_m_e": 2.5, "hole_frohlich_coupling": null, "hole_polaron_binding_meV": null, "hole_polaron_mass_m_e": null, "mean_longitudinal_polar_phonon_meV": 19}, "structure": {"cell": {"a": 6.218, "c": 7.924}, "sites": [["Rb", "4e", 0, 0, 0.2631], ["N", "2c", 0, 0.5, 0.5], ["N", "4h", 0.1339, 0.6339, 0.5], ["I", "2d", 0, 0.5, 0]], "relaxed_in": "r²SCAN+rVV10", "starting_structure": "a calculated one from the Materials Project"}, "ground_state": {"method": "r²SCAN+rVV10", "program": "dft", "energy_above_hull_meV_per_atom": 0, "magnetic_order": "none"}, "notes_on_the_results": {"notes": ["ε∞ is 2.80 and ε₀ is 5.48, and 1/ε∞ − 1/ε₀, as a mean over directions, is 0.175. The longitudinal polar modes that screen most lie between 10 and 21 meV.", "Electrons, at Z: the conductivity mass is 0.71, and α uses ⟨√m⟩² = 0.80. Summed over the polar modes, α is 4.39, and with a mean phonon of 19 meV the length √(ħ/2mω) is 15.8 Å. The polaron is bound by 89.1 meV, and its mass is 2.5. With the band's anisotropy, the coupling adds to the polaron's mass, to first order, as α = 4.98 would in a round band. By direction and band, the masses run from about 0.51 to 2.7 or more, so one mass stands for them only roughly.", "Holes, at Z: the conductivity mass is 4.1, and α uses ⟨√m⟩² = 5.4. Summed over the polar modes, α is 11.59, and with a mean phonon of 19 meV the length √(ħ/2mω) is 6.1 Å. The polaron is bound by 323 meV, and its mass is 3900. With the band's anisotropy, the coupling adds to the polaron's mass, to first order, as α = 17.14 would in a round band. By direction and band, the masses run from about 2.0 to 240 or more, so one mass stands for them only roughly. The polaron's binding and mass are unsure, since so strongly coupled a carrier may well trap itself and hop, which a large polaron's model doesn't describe. The conductivity mass and the polaron's mass are unsure, since they depend on how the band is interpolated and averaged between the calculated directions. None of these numbers for the holes counts as a value, since in r²SCAN+rVV10 another valley at A, or a flat stretch of the band, lies within 0.05 eV of their edge, and the model leaves that out.", "Each band within 0.12 eV of an edge is calculated out to 0.4 Å⁻¹ from it, and interpolated smoothly between the calculated directions. The conductivity mass is from the carriers' mean squared speed in those bands, by Boltzmann's weights. Their kT is set to two fifths of the phonons' energy, so that a parabolic band's current would be carried at that energy.", "For the coupling and the range of masses, a band is taken as a parabola in each direction, which understates α and the polaron's mass where it flattens further out. Where it doesn't reach the phonons' energy, the parabola is fitted where it comes nearest to that, and is rough. In the coupling, a split-off band counts by its Boltzmann factor at 300 K, or is left out if it's over 0.04 eV away and flat in some direction. A polaron's mass is the conductivity mass times the factor that Feynman's whole solution gives for the ellipsoid that best fits its band."]}, "run_times": {"this_property": ["r²SCAN+rVV10 finite-difference Γ-point phonons with their ground state (12 atoms, 36 k-points): 33 s on 16 vCPUs (AMD EPYC).", "r²SCAN DFPT permittivity and Born charges with their ground state (12 atoms, 36 k-points, further k-points of its own for the field's response): 12 s on 16 vCPUs (AMD EPYC).", "r²SCAN+rVV10 single point with band energies (12 atoms, 36 k-points, bands at 49 k-points): 9 s on 16 vCPUs (AMD EPYC).", "r²SCAN+rVV10 single point with band energies, 2 runs (12 atoms, 36 k-points, bands at 8 k-points): 8 to 9 s each on 4 vCPUs (AMD EPYC).", "Together these used 16 vCPU-minutes."]}}